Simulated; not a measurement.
{"formula": "Ba4BiSbO", "space_group": "Cmcm", "property": "spin–orbit splittings at the band edges", "method": {"name": "r²SCAN with spin–orbit coupling", "program": "dft", "known_error": "In our tests on 11 semiconductors with no atom heavier than tellurium, r²SCAN's split-off energies were typically 5% under the measured ones (in Carrier and Wei, arXiv:cond-mat/0403409), while its gaps are usually too narrow, and its spin splittings have had only one test against measurement (Sakano et al., arXiv:1205.3005)."}, "notes": ["The bands, and so the gap, were made self-consistent with spin–orbit coupling, with no atom moved.", "The crystal has an inversion, which with time reversal keeps every level twofold, so no band's spins are split.", "Coordinates of k are in the reciprocal axes of the conventional cell.", "The remaining notes are on the crystal's structure and ground state.", "The ground state's two gaps alone don't show whether spin–orbit coupling has inverted the bands.", "Without spin–orbit coupling, the gap in r²SCAN+rVV10 of a compound of Pb, Bi or Po can be far wider than the real one, as it is in PbTe and Bi₂Te₃.", "With spin–orbit coupling a gap in r²SCAN+rVV10 is usually too narrow, unless the bands are inverted, so it needn't be nearer the real one than the gap without."], "caution": "Some of these results are doubtful; see the notes after them.", "structure": {"cell": {"a": 7.437, "b": 18.436, "c": 7.442}, "sites": [["Ba", "4c", 0, 0.0743, 0.25], ["Ba", "4c", 0, 0.4157, 0.25], ["Ba", "8d", 0.25, 0.25, 0], ["Bi", "4c", 0, 0.6108, 0.25], ["Sb", "4c", 0, 0.8864, 0.25], ["O", "4c", 0, 0.2603, 0.25]], "relaxed_in": "r²SCAN+rVV10", "starting_structure": "a calculated one from the Alexandria database"}, "values": {"r²SCAN_gap_without_the_coupling_eV": 0.9, "r²SCAN_gap_with_the_coupling_eV": 0.51, "valence_top_at": "zone-boundary point k = (0, 1, 0)", "conduction_bottom_at": "zone-boundary point k = (0, 1, 0)", "valence_spin_splitting_meV": 0, "valence_spin_splitting_coefficient_α_eV_Å": 0, "conduction_spin_splitting_meV": 0, "conduction_spin_splitting_coefficient_α_eV_Å": 0}, "ground_state": {"method": "r²SCAN+rVV10", "program": "dft", "energy_above_hull_meV_per_atom": 7, "magnetic_order": "none"}, "notes_on_the_results": {"notes": ["In so narrow a gap the coupling may have inverted the bands, which this calculation doesn't check.", "Without the coupling, neither edge is a threefold level that lies clear of the other bands, so no split-off energy is given.", "The remaining notes are on the crystal's structure and ground state.", "The crystal lies 7 meV per atom above another structure of this formula, one from OQMD in space group I4mm."]}, "run_times": {"this_property": ["r²SCAN single point, 2 runs (14 atoms): 15 s (3×3×3 k-mesh) and 21 s (72 k-points) on 4 vCPUs (AMD EPYC).", "r²SCAN single point with band energies (14 atoms, 72 k-points, bands at 63 k-points): 18 s on 16 vCPUs (AMD EPYC).", "r²SCAN single point with band energies, 5 runs (14 atoms, 72 k-points): from 21 s to 30 s (both of those: bands at 7 k-points) on 4 vCPUs (AMD EPYC), summing to 2.0 min.", "r²SCAN+SOC single point with band energies (14 atoms, 36 k-points, with a search for the band edges over many further k-points): 26 s on 16 vCPUs (AMD EPYC).", "Together these used 22 vCPU-minutes."]}}